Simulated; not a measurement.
{"material": "amorphous B₀.₉Be₀.₁O₁.₄₅ on GaN", "family": "amorphous insulators on GaN and silicon carbide", "design": {"channel": "GaN", "host": "B", "guest": "Be", "share": 0.1, "nitrogen": 0}, "what": "one periodic stack of amorphous B₀.₉Be₀.₁O₁.₄₅ and GaN(0001), with two interfaces", "formula": "Be6Ga120B52H18N120O93", "method": "Quenched from the melt with the learned potential PET-MAD, and partly relaxed in r²SCAN with the channel's inner planes held. The barriers use this stack's line-up, HSE06 edges for the channel, and dielectric-dependent PBE0 edges for the vibrating glass. The channel is two mirrored halves, whose backs are capped with hydrogen and face each other across a gap.", "check_against_measurements": {"summary": "Barriers for holes were compared with 18 photoemission values from three groups, mostly of simple oxides on GaN. A change of insulator within one group's values was 0.63 eV off, against 1.03 eV for predicting no change, but among the metal oxides alone it was hardly better than predicting no change. Barriers for electrons failed the same check (1.6 eV off, no better than no change), and oxynitrides, the interface's own dipole and the other properties are unchecked.", "properties": {"barrier for holes": {"bar": "missed, with an error in a change of 0.63 eV, where 0.5 was allowed and predicting no change gives 1.03", "least_change_taken_as_resolved": "0.65 eV"}}, "failed": {"barrier for electrons": "an error in a change of 1.63 eV, against a bar of 0.50 and 1.60 for predicting no change"}}, "known_limit": "Against 12 measured cases on GaN and SiC, ten of this method's conduction edges were within about 0.8 eV, as often high as low. MgO's was about 3 eV too low, and that of an oxide of Al and Ti 1.5 eV too high. So a change in the barrier for electrons between insulators was no better than predicting none.", "caveats": ["By our own rule, a cell is partly crystallised if its cations' strongest Bragg peak is over half a perfect crystal's. Glassy ones have 0.15 to 0.4 of it, and some lie between.", "The hybrid's gaps of these glasses can miss those of real films by about 2 eV either way. Silica's is 9.9 eV against a measured 8.9 (Afanas'ev and Stesmans, 2000), and MgO's barriers on GaN are 2.3 eV for holes and 0.1 for electrons, against a measured 1.2 and 2.8 (Supardan and colleagues, 2019)."], "quench_ps": 13.8, "partly_crystallised": false, "strongest_bragg_peak_of_the_cations": 0.139, "barriers_ev": {"electrons": 4.091, "holes": 2.772}, "r2scan_gap_at_one_k_point_ev": 2.372, "largest_force_left_ev_angstrom": 0.295, "structure_from_learned_potential": {"lattice_angstrom": [[9.567, 5.524, 0.0], [-9.567, 5.524, 0.0], [0.0, 0.0, 47.692]], "sites_fractional": [["Ga", 0.0029, 0.5097, 0.5872], ["Ga", 0.1649, 0.8418, 0.587], ["Ga", 0.9937, 0.9954, 0.5862], ["Ga", 0.1724, 0.3333, 0.5909], ["Ga", 0.3253, 0.6632, 0.5871], ["Ga", 0.3438, 0.1655, 0.59], ["Ga", 0.4967, 0.4978, 0.5857], ["Ga", 0.6644, 0.8294, 0.5874], ["Ga", 0.5079, 0.997, 0.588], ["Ga", 0.6644, 0.3323, 0.5876], ["Ga", 0.8336, 0.6644, 0.5867], ["Ga", 0.8384, 0.1698, 0.5883], ["N", 0.165, 0.6752, 0.5737], ["N", 0.3409, 0.9998, 0.5752], ["N", 0.1708, 0.1646, 0.577], ["N", 0.3287, 0.4985, 0.5741], ["N", 0.4957, 0.8261, 0.5744], ["N", 0.4988, 0.3311, 0.5736], ["N", 0.6667, 0.6648, 0.5748], ["N", 0.8303, 0.0004, 0.574], ["N", 0.6715, 0.1674, 0.5747], ["N", 0.832, 0.4955, 0.5741], ["N", 0.997, 0.8314, 0.5728], ["N", 0.008, 0.341, 0.5767], ["Ga", 0.1666, 0.6681, 0.5333], ["Ga", 0.3347, 0.0003, 0.5341], ["Ga", 0.1684, 0.1672, 0.5349], ["Ga", 0.3319, 0.4995, 0.5336], ["Ga", 0.4991, 0.8323, 0.5337], ["Ga", 0.4995, 0.3322, 0.5334], ["Ga", 0.6669, 0.6667, 0.5337], ["Ga", 0.8327, 0.0002, 0.5335], ["Ga", 0.6676, 0.1668, 0.534], ["Ga", 0.833, 0.4989, 0.5335], ["Ga", 0.9998, 0.8328, 0.5329], ["Ga", 0.0019, 0.3347, 0.5346], ["N", 0.0, 0.5, 0.5204], ["N", 0.1667, 0.8333, 0.5204], ["N", 0.0, 0.0, 0.5204], ["N", 0.1667, 0.3333, 0.5204], ["N", 0.3333, 0.6667, 0.5204], ["N", 0.3333, 0.1667, 0.5204], ["N", 0.5, 0.5, 0.5204], ["N", 0.6667, 0.8333, 0.5204], ["N", 0.5, 0.0, 0.5204], ["N", 0.6667, 0.3333, 0.5204], ["N", 0.8333, 0.6667, 0.5204], ["N", 0.8333, 0.1667, 0.5204], ["Ga", 0.0, 0.5, 0.4794], ["Ga", 0.1667, 0.8333, 0.4794], ["Ga", 0.0, 0.0, 0.4794], ["Ga", 0.1667, 0.3333, 0.4794], ["Ga", 0.3333, 0.6667, 0.4794], ["Ga", 0.3333, 0.1667, 0.4794], ["Ga", 0.5, 0.5, 0.4794], ["Ga", 0.6667, 0.8333, 0.4794], ["Ga", 0.5, 0.0, 0.4794], ["Ga", 0.6667, 0.3333, 0.4794], ["Ga", 0.8333, 0.6667, 0.4794], ["Ga", 0.8333, 0.1667, 0.4794], ["N", 0.1667, 0.6667, 0.466], ["N", 0.3333, 1.0, 0.466], ["N", 0.1667, 0.1667, 0.466], ["N", 0.3333, 0.5, 0.466], ["N", 0.5, 0.8333, 0.466], ["N", 0.5, 0.3333, 0.466], ["N", 0.6667, 0.6667, 0.466], ["N", 0.8333, 1.0, 0.466], ["N", 0.6667, 0.1667, 0.466], ["N", 0.8333, 0.5, 0.466], ["N", 0.0, 0.8333, 0.466], ["N", 1.0, 0.3333, 0.466], ["Ga", 0.1667, 0.6667, 0.4249], ["Ga", 0.3333, 1.0, 0.4249], ["Ga", 0.1667, 0.1667, 0.4249], ["Ga", 0.3333, 0.5, 0.4249], ["Ga", 0.5, 0.8333, 0.4249], ["Ga", 0.5, 0.3333, 0.4249], ["Ga", 0.6667, 0.6667, 0.4249], ["Ga", 0.8333, 1.0, 0.4249], ["Ga", 0.6667, 0.1667, 0.4249], ["Ga", 0.8333, 0.5, 0.4249], ["Ga", 0.0, 0.8333, 0.4249], ["Ga", 1.0, 0.3333, 0.4249], ["N", 0.0, 0.5, 0.4115], ["N", 0.1667, 0.8333, 0.4115], ["N", 0.0, 0.0, 0.4115], ["N", 0.1667, 0.3333, 0.4115], ["N", 0.3333, 0.6667, 0.4115], ["N", 0.3333, 0.1667, 0.4115], ["N", 0.5, 0.5, 0.4115], ["N", 0.6667, 0.8333, 0.4115], ["N", 0.5, 0.0, 0.4115], ["N", 0.6667, 0.3333, 0.4115], ["N", 0.8333, 0.6667, 0.4115], ["N", 0.8333, 0.1667, 0.4115], ["Ga", 0.0, 0.5, 0.3705], ["Ga", 0.1667, 0.8333, 0.3705], ["Ga", 0.0, 0.0, 0.3705], ["Ga", 0.1667, 0.3333, 0.3705], ["Ga", 0.3333, 0.6667, 0.3705], ["Ga", 0.3333, 0.1667, 0.3705], ["Ga", 0.5, 0.5, 0.3705], ["Ga", 0.6667, 0.8333, 0.3705], ["Ga", 0.5, 0.0, 0.3705], ["Ga", 0.6667, 0.3333, 0.3705], ["Ga", 0.8333, 0.6667, 0.3705], ["Ga", 0.8333, 0.1667, 0.3705], ["N", 0.1667, 0.6667, 0.3571], ["N", 0.3333, 1.0, 0.3571], ["N", 0.1667, 0.1667, 0.3571], ["N", 0.3333, 0.5, 0.3571], ["N", 0.5, 0.8333, 0.3571], ["N", 0.5, 0.3333, 0.3571], ["N", 0.6667, 0.6667, 0.3571], ["N", 0.8333, 1.0, 0.3571], ["N", 0.6667, 0.1667, 0.3571], ["N", 0.8333, 0.5, 0.3571], ["N", 0.0, 0.8333, 0.3571], ["N", 1.0, 0.3333, 0.3571], ["H", 0.3333, 1.0, 0.3357], ["H", 0.1667, 0.1667, 0.3357], ["H", 0.3333, 0.5, 0.3357], ["H", 0.5, 0.8333, 0.3357], ["H", 0.6667, 0.6667, 0.3357], ["H", 0.6667, 0.1667, 0.3357], ["H", 0.8333, 0.5, 0.3357], ["H", 0.0, 0.8333, 0.3357], ["H", 1.0, 0.3333, 0.3357], ["Ga", 0.9918, 0.4964, 0.9996], ["Ga", 0.1673, 0.8323, 0.0009], ["Ga", 0.9984, 0.9936, 0.9995], ["Ga", 0.1665, 0.3409, 0.9997], ["Ga", 0.3352, 0.6641, 0.0025], ["Ga", 0.332, 0.1665, 0.9997], ["Ga", 0.5006, 0.4981, 0.0012], ["Ga", 0.66, 0.825, 0.0001], ["Ga", 0.496, 0.9984, 0.0008], ["Ga", 0.667, 0.335, 0.0016], ["Ga", 0.8325, 0.6657, 0.0023], ["Ga", 0.8197, 0.1568, 0.9981], ["N", 0.1642, 0.6613, 0.0127], ["N", 0.3309, 0.0005, 0.0142], ["N", 0.161, 0.1673, 0.0112], ["N", 0.3344, 0.4987, 0.015], ["N", 0.4985, 0.8336, 0.0143], ["N", 0.4978, 0.3295, 0.014], ["N", 0.6655, 0.664, 0.0146], ["N", 0.8312, 0.9941, 0.0113], ["N", 0.6609, 0.1633, 0.0142], ["N", 0.832, 0.5014, 0.0153], ["N", 0.0024, 0.8343, 0.0141], ["N", 0.9905, 0.3256, 0.0121], ["Ga", 0.1658, 0.6655, 0.0542], ["Ga", 0.3335, 0.0006, 0.0546], ["Ga", 0.166, 0.167, 0.0536], ["Ga", 0.3337, 0.4995, 0.0551], ["Ga", 0.5002, 0.8339, 0.0548], ["Ga", 0.4999, 0.3326, 0.0545], ["Ga", 0.6663, 0.6661, 0.0549], ["Ga", 0.8332, 0.9995, 0.0536], ["Ga", 0.6661, 0.1662, 0.0546], ["Ga", 0.8334, 0.5001, 0.0552], ["Ga", 0.0007, 0.8339, 0.0548], ["Ga", 0.9981, 0.3318, 0.0535], ["N", 0.0, 0.5, 0.0679], ["N", 0.1667, 0.8333, 0.0679], ["N", 0.0, 0.0, 0.0679], ["N", 0.1667, 0.3333, 0.0679], ["N", 0.3333, 0.6667, 0.0679], ["N", 0.3333, 0.1667, 0.0679], ["N", 0.5, 0.5, 0.0679], ["N", 0.6667, 0.8333, 0.0679], ["N", 0.5, 0.0, 0.0679], ["N", 0.6667, 0.3333, 0.0679], ["N", 0.8333, 0.6667, 0.0679], ["N", 0.8333, 0.1667, 0.0679], ["Ga", 0.0, 0.5, 0.1089], ["Ga", 0.1667, 0.8333, 0.1089], ["Ga", 0.0, 0.0, 0.1089], ["Ga", 0.1667, 0.3333, 0.1089], ["Ga", 0.3333, 0.6667, 0.1089], ["Ga", 0.3333, 0.1667, 0.1089], ["Ga", 0.5, 0.5, 0.1089], ["Ga", 0.6667, 0.8333, 0.1089], ["Ga", 0.5, 0.0, 0.1089], ["Ga", 0.6667, 0.3333, 0.1089], ["Ga", 0.8333, 0.6667, 0.1089], ["Ga", 0.8333, 0.1667, 0.1089], ["N", 0.1667, 0.6667, 0.1223], ["N", 0.3333, 1.0, 0.1223], ["N", 0.1667, 0.1667, 0.1223], ["N", 0.3333, 0.5, 0.1223], ["N", 0.5, 0.8333, 0.1223], ["N", 0.5, 0.3333, 0.1223], ["N", 0.6667, 0.6667, 0.1223], ["N", 0.8333, 1.0, 0.1223], ["N", 0.6667, 0.1667, 0.1223], ["N", 0.8333, 0.5, 0.1223], ["N", 0.0, 0.8333, 0.1223], ["N", 1.0, 0.3333, 0.1223], ["Ga", 0.1667, 0.6667, 0.1634], ["Ga", 0.3333, 1.0, 0.1634], ["Ga", 0.1667, 0.1667, 0.1634], ["Ga", 0.3333, 0.5, 0.1634], ["Ga", 0.5, 0.8333, 0.1634], ["Ga", 0.5, 0.3333, 0.1634], ["Ga", 0.6667, 0.6667, 0.1634], ["Ga", 0.8333, 1.0, 0.1634], ["Ga", 0.6667, 0.1667, 0.1634], ["Ga", 0.8333, 0.5, 0.1634], ["Ga", 0.0, 0.8333, 0.1634], ["Ga", 1.0, 0.3333, 0.1634], ["N", 0.0, 0.5, 0.1768], ["N", 0.1667, 0.8333, 0.1768], ["N", 0.0, 0.0, 0.1768], ["N", 0.1667, 0.3333, 0.1768], ["N", 0.3333, 0.6667, 0.1768], ["N", 0.3333, 0.1667, 0.1768], ["N", 0.5, 0.5, 0.1768], ["N", 0.6667, 0.8333, 0.1768], ["N", 0.5, 0.0, 0.1768], ["N", 0.6667, 0.3333, 0.1768], ["N", 0.8333, 0.6667, 0.1768], ["N", 0.8333, 0.1667, 0.1768], ["Ga", 0.0, 0.5, 0.2178], ["Ga", 0.1667, 0.8333, 0.2178], ["Ga", 0.0, 0.0, 0.2178], ["Ga", 0.1667, 0.3333, 0.2178], ["Ga", 0.3333, 0.6667, 0.2178], ["Ga", 0.3333, 0.1667, 0.2178], ["Ga", 0.5, 0.5, 0.2178], ["Ga", 0.6667, 0.8333, 0.2178], ["Ga", 0.5, 0.0, 0.2178], ["Ga", 0.6667, 0.3333, 0.2178], ["Ga", 0.8333, 0.6667, 0.2178], ["Ga", 0.8333, 0.1667, 0.2178], ["N", 0.1667, 0.6667, 0.2313], ["N", 0.3333, 1.0, 0.2313], ["N", 0.1667, 0.1667, 0.2313], ["N", 0.3333, 0.5, 0.2313], ["N", 0.5, 0.8333, 0.2313], ["N", 0.5, 0.3333, 0.2313], ["N", 0.6667, 0.6667, 0.2313], ["N", 0.8333, 1.0, 0.2313], ["N", 0.6667, 0.1667, 0.2313], ["N", 0.8333, 0.5, 0.2313], ["N", 0.0, 0.8333, 0.2313], ["N", 1.0, 0.3333, 0.2313], ["H", 0.3333, 1.0, 0.2526], ["H", 0.1667, 0.1667, 0.2526], ["H", 0.3333, 0.5, 0.2526], ["H", 0.5, 0.8333, 0.2526], ["H", 0.6667, 0.6667, 0.2526], ["H", 0.6667, 0.1667, 0.2526], ["H", 0.8333, 0.5, 0.2526], ["H", 0.0, 0.8333, 0.2526], ["H", 1.0, 0.3333, 0.2526], ["O", 0.4419, 0.6145, 0.8763], ["O", 0.5099, 0.586, 0.746], ["B", 0.7644, 0.181, 0.8157], ["B", 0.5011, 0.4362, 0.6788], ["B", 0.6916, 0.0363, 0.6868], ["O", 0.3693, 0.6453, 0.6907], ["O", 0.5915, 0.2005, 0.7701], ["B", 0.6436, 0.9475, 0.6347], ["O", 0.665, 0.7946, 0.8599], ["B", 0.4952, 0.6997, 0.7536], ["B", 0.1659, 0.6032, 0.9044], ["O", 0.667, 0.2239, 0.818], ["Be", 0.0378, 0.0412, 0.682], ["O", 0.4643, 0.4673, 0.6225], ["B", 0.6839, 0.5428, 0.9008], ["O", 0.9537, 0.48, 0.9622], ["O", 0.1529, 0.136, 0.9264], ["O", 0.8962, 0.4265, 0.7753], ["O", 0.3575, 0.0214, 0.7603], ["B", 0.2394, 0.5233, 0.9496], ["O", 0.5533, 0.172, 0.6646], ["B", 0.3676, 0.6809, 0.8703], ["B", 0.7091, 0.0646, 0.8622], ["B", 0.486, 0.7318, 0.7046], ["O", 0.3378, 0.9098, 0.9224], ["O", 0.823, 0.2806, 0.9333], ["B", 0.8655, 0.2928, 0.7704], ["O", 0.6489, 0.5937, 0.8786], ["B", 0.8879, 0.1214, 0.6492], ["O", 0.063, 0.7071, 0.8464], ["O", 0.1299, 0.0095, 0.6613], ["O", 0.8447, 0.7859, 0.8334], ["O", 0.4258, 0.795, 0.8529], ["B", 0.862, 0.6929, 0.7385], ["O", 0.8301, 0.5678, 0.827], ["O", 0.1557, 0.8993, 0.6242], ["O", 0.7912, 0.0976, 0.7057], ["Be", 0.3558, 0.9821, 0.7915], ["O", 0.6612, 0.8437, 0.6257], ["O", 0.6044, 0.768, 0.9641], ["O", 0.3798, 0.346, 0.6647], ["B", 0.9177, 0.5564, 0.7699], ["O", 0.5945, 0.0835, 0.9235], ["B", 0.2401, 0.5497, 0.681], ["Be", 0.1849, 0.8369, 0.8358], ["O", 0.5516, 0.3905, 0.6995], ["O", 0.5662, 0.9994, 0.6248], ["B", 0.7704, 0.6487, 0.8246], ["O", 0.4422, 0.4424, 0.7873], ["O", 0.6193, 0.4966, 0.9247], ["B", 0.9423, 0.5897, 0.8438], ["O", 0.7779, 0.108, 0.8378], ["O", 0.1873, 0.4118, 0.6824], ["B", 0.909, 0.94, 0.7323], ["O", 0.4804, 0.4678, 0.9642], ["O", 0.2006, 0.5368, 0.9237], ["B", 0.2841, 0.1988, 0.9391], ["B", 0.4009, 0.2244, 0.8282], ["B", 0.3539, 0.0831, 0.8657], ["O", 0.9545, 0.6541, 0.6671], ["O", 0.4338, 0.9494, 0.9633], ["O", 0.7295, 0.0835, 0.9636], ["O", 0.9961, 0.9827, 0.7105], ["O", 0.904, 0.9539, 0.8687], ["B", 0.8683, 0.0144, 0.8899], ["Be", 0.1326, 0.3, 0.6608], ["O", 0.0571, 0.6279, 0.9082], ["O", 0.456, 0.3487, 0.7454], ["B", 0.9292, 0.7938, 0.9477], ["O", 0.3431, 0.9519, 0.6685], ["O", 0.5538, 0.9861, 0.6887], ["B", 0.9507, 0.651, 0.9097], ["O", 0.8213, 0.5827, 0.7573], ["B", 0.3572, 0.3854, 0.6386], ["B", 0.5219, 0.4685, 0.8103], ["B", 0.0718, 0.9497, 0.636], ["O", 0.4906, 0.7381, 0.7803], ["B", 0.5027, 0.3079, 0.7225], ["B", 0.8412, 0.1215, 0.7328], ["B", 0.5708, 0.1974, 0.7978], ["O", 0.0357, 0.6726, 0.779], ["O", 0.4321, 0.1412, 0.8874], ["O", 0.868, 0.0274, 0.7452], ["B", 0.6658, 0.6996, 0.6808], ["O", 0.5691, 0.0324, 0.866], ["O", 0.3843, 0.3155, 0.9258], ["B", 0.4948, 0.7543, 0.9503], ["O", 0.8059, 0.7497, 0.6782], ["B", 0.4113, 0.7993, 0.7874], ["B", 0.4419, 0.9223, 0.8573], ["B", 0.7181, 0.1486, 0.9404], ["B", 0.5301, 0.2131, 0.6392], ["O", 0.6994, 0.341, 0.9643], ["B", 0.5813, 0.667, 0.8715], ["O", 0.2675, 0.7115, 0.7817], ["O", 0.985, 0.9399, 0.9554], ["O", 0.9109, 0.47, 0.8597], ["O", 0.1604, 0.5982, 0.6677], ["O", 0.1751, 0.8372, 0.9624], ["B", 0.4934, 0.4251, 0.9391], ["O", 0.9041, 0.6697, 0.7131], ["O", 0.2375, 0.641, 0.8798], ["Be", 0.2739, 0.0051, 0.649], ["O", 0.2668, 0.6263, 0.6236], ["O", 0.9979, 0.1502, 0.6664], ["O", 0.8188, 0.5446, 0.8975], ["O", 0.1809, 0.4027, 0.9634], ["O", 0.3078, 0.1436, 0.9621], ["B", 0.1688, 0.7461, 0.7878], ["O", 0.461, 0.9262, 0.7986], ["O", 0.3276, 0.9449, 0.8556], ["O", 0.7041, 0.2981, 0.8844], ["B", 0.8054, 0.8457, 0.8533], ["O", 0.8459, 0.6436, 0.624], ["O", 0.2068, 0.866, 0.8042], ["B", 0.8863, 0.6924, 0.6859], ["O", 0.7747, 0.0588, 0.8859], ["O", 0.7439, 0.0284, 0.6587], ["O", 0.4755, 0.3658, 0.8306], ["O", 0.8495, 0.6908, 0.9646], ["O", 0.9134, 0.0188, 0.9165], ["O", 0.4825, 0.7723, 0.7318], ["O", 0.9013, 0.1862, 0.625], ["O", 0.4335, 0.1544, 0.8078], ["O", 0.0293, 0.584, 0.6266], ["B", 0.4766, 0.0349, 0.6741], ["O", 0.6194, 0.7802, 0.6934], ["B", 0.808, 0.4196, 0.8789], ["B", 0.2989, 0.8986, 0.9499], ["O", 0.8454, 0.2064, 0.793], ["B", 0.8278, 0.3742, 0.9535], ["O", 0.2145, 0.3278, 0.6308], ["O", 0.5039, 0.8319, 0.9275], ["O", 0.9677, 0.9577, 0.6237], ["O", 0.6386, 0.5957, 0.8143], ["Be", 0.5756, 0.1594, 0.8941], ["B", 0.023, 0.0352, 0.9319], ["B", 0.4746, 0.1281, 0.7515], ["O", 0.9527, 0.7667, 0.9204], ["O", 0.8667, 0.2453, 0.7442], ["O", 0.3897, 0.1444, 0.6284], ["O", 0.5716, 0.5716, 0.6711], ["B", 0.16, 0.6083, 0.6399], ["O", 0.64, 0.314, 0.6252], ["O", 0.8575, 0.81, 0.7452], ["B", 0.473, 0.4634, 0.7592], ["B", 0.478, 0.9448, 0.9315], ["B", 0.9363, 0.6277, 0.6394], ["O", 0.5006, 0.185, 0.7246], ["O", 0.3532, 0.6519, 0.9618], ["O", 0.3016, 0.143, 0.8476]]}, "structure_after_r2scan": {"lattice_angstrom": [[9.567, 5.524, 0.0], [-9.567, 5.524, 0.0], [0.0, 0.0, 47.692]], "sites_fractional": [["Ga", 0.0045, 0.5125, 0.5876], ["Ga", 0.1668, 0.8448, 0.5873], ["Ga", 0.9948, 0.9975, 0.5861], ["Ga", 0.1721, 0.3362, 0.5894], ["Ga", 0.327, 0.6656, 0.587], ["Ga", 0.3443, 0.1689, 0.5901], ["Ga", 0.4986, 0.501, 0.5873], ["Ga", 0.6665, 0.8341, 0.5879], ["Ga", 0.5081, 0.9997, 0.5887], ["Ga", 0.6658, 0.3347, 0.5874], ["Ga", 0.8353, 0.6668, 0.5869], ["Ga", 0.8395, 0.1726, 0.5878], ["N", 0.1661, 0.6774, 0.5738], ["N", 0.3423, 0.0035, 0.5754], ["N", 0.1714, 0.1667, 0.5767], ["N", 0.3321, 0.5018, 0.5741], ["N", 0.4973, 0.8296, 0.5746], ["N", 0.4996, 0.3353, 0.574], ["N", 0.6677, 0.6679, 0.5755], ["N", 0.832, 0.0031, 0.5739], ["N", 0.6714, 0.169, 0.5748], ["N", 0.8338, 0.4981, 0.5742], ["N", 0.9985, 0.8334, 0.5729], ["N", 0.0082, 0.344, 0.5761], ["Ga", 0.1666, 0.6684, 0.5334], ["Ga", 0.3351, 0.0008, 0.5342], ["Ga", 0.1684, 0.1672, 0.5347], ["Ga", 0.3329, 0.5, 0.5337], ["Ga", 0.4994, 0.8329, 0.5339], ["Ga", 0.4994, 0.3331, 0.5337], ["Ga", 0.6667, 0.667, 0.5341], ["Ga", 0.8328, 0.0003, 0.5335], ["Ga", 0.6673, 0.1668, 0.534], ["Ga", 0.8333, 0.4993, 0.5336], ["Ga", 0.9999, 0.8329, 0.533], ["Ga", 0.0017, 0.3353, 0.5344], ["N", 0.0, 0.5, 0.5204], ["N", 0.1667, 0.8333, 0.5204], ["N", 0.0, 0.0, 0.5204], ["N", 0.1667, 0.3333, 0.5204], ["N", 0.3333, 0.6667, 0.5204], ["N", 0.3333, 0.1667, 0.5204], ["N", 0.5, 0.5, 0.5204], ["N", 0.6667, 0.8333, 0.5204], ["N", 0.5, 0.0, 0.5204], ["N", 0.6667, 0.3333, 0.5204], ["N", 0.8333, 0.6667, 0.5204], ["N", 0.8333, 0.1667, 0.5204], ["Ga", 0.0, 0.5, 0.4794], ["Ga", 0.1667, 0.8333, 0.4794], ["Ga", 0.0, 0.0, 0.4794], ["Ga", 0.1667, 0.3333, 0.4794], ["Ga", 0.3333, 0.6667, 0.4794], ["Ga", 0.3333, 0.1667, 0.4794], ["Ga", 0.5, 0.5, 0.4794], ["Ga", 0.6667, 0.8333, 0.4794], ["Ga", 0.5, 0.0, 0.4794], ["Ga", 0.6667, 0.3333, 0.4794], ["Ga", 0.8333, 0.6667, 0.4794], ["Ga", 0.8333, 0.1667, 0.4794], ["N", 0.1667, 0.6667, 0.466], ["N", 0.3333, 1.0, 0.466], ["N", 0.1667, 0.1667, 0.466], ["N", 0.3333, 0.5, 0.466], ["N", 0.5, 0.8333, 0.466], ["N", 0.5, 0.3333, 0.466], ["N", 0.6667, 0.6667, 0.466], ["N", 0.8333, 1.0, 0.466], ["N", 0.6667, 0.1667, 0.466], ["N", 0.8333, 0.5, 0.466], ["N", 0.0, 0.8333, 0.466], ["N", 1.0, 0.3333, 0.466], ["Ga", 0.1667, 0.6667, 0.4249], ["Ga", 0.3333, 1.0, 0.4249], ["Ga", 0.1667, 0.1667, 0.4249], ["Ga", 0.3333, 0.5, 0.4249], ["Ga", 0.5, 0.8333, 0.4249], ["Ga", 0.5, 0.3333, 0.4249], ["Ga", 0.6667, 0.6667, 0.4249], ["Ga", 0.8333, 1.0, 0.4249], ["Ga", 0.6667, 0.1667, 0.4249], ["Ga", 0.8333, 0.5, 0.4249], ["Ga", 0.0, 0.8333, 0.4249], ["Ga", 1.0, 0.3333, 0.4249], ["N", 0.0, 0.5, 0.4115], ["N", 0.1667, 0.8333, 0.4115], ["N", 0.0, 0.0, 0.4115], ["N", 0.1667, 0.3333, 0.4115], ["N", 0.3333, 0.6667, 0.4115], ["N", 0.3333, 0.1667, 0.4115], ["N", 0.5, 0.5, 0.4115], ["N", 0.6667, 0.8333, 0.4115], ["N", 0.5, 0.0, 0.4115], ["N", 0.6667, 0.3333, 0.4115], ["N", 0.8333, 0.6667, 0.4115], ["N", 0.8333, 0.1667, 0.4115], ["Ga", 0.0, 0.5, 0.3705], ["Ga", 0.1667, 0.8333, 0.3705], ["Ga", 0.0, 0.0, 0.3705], ["Ga", 0.1667, 0.3333, 0.3705], ["Ga", 0.3333, 0.6667, 0.3705], ["Ga", 0.3333, 0.1667, 0.3705], ["Ga", 0.5, 0.5, 0.3705], ["Ga", 0.6667, 0.8333, 0.3705], ["Ga", 0.5, 0.0, 0.3705], ["Ga", 0.6667, 0.3333, 0.3705], ["Ga", 0.8333, 0.6667, 0.3705], ["Ga", 0.8333, 0.1667, 0.3705], ["N", 0.1667, 0.6667, 0.3571], ["N", 0.3333, 1.0, 0.3571], ["N", 0.1667, 0.1667, 0.3571], ["N", 0.3333, 0.5, 0.3571], ["N", 0.5, 0.8333, 0.3571], ["N", 0.5, 0.3333, 0.3571], ["N", 0.6667, 0.6667, 0.3571], ["N", 0.8333, 1.0, 0.3571], ["N", 0.6667, 0.1667, 0.3571], ["N", 0.8333, 0.5, 0.3571], ["N", 0.0, 0.8333, 0.3571], ["N", 1.0, 0.3333, 0.3571], ["H", 0.3333, 1.0, 0.3357], ["H", 0.1667, 0.1667, 0.3357], ["H", 0.3333, 0.5, 0.3357], ["H", 0.5, 0.8333, 0.3357], ["H", 0.6667, 0.6667, 0.3357], ["H", 0.6667, 0.1667, 0.3357], ["H", 0.8333, 0.5, 0.3357], ["H", 0.0, 0.8333, 0.3357], ["H", 1.0, 0.3333, 0.3357], ["Ga", 0.9951, 0.4996, 0.9994], ["Ga", 0.1705, 0.8344, 0.0011], ["Ga", 0.0016, 0.9966, 0.9995], ["Ga", 0.1687, 0.3437, 0.9991], ["Ga", 0.3372, 0.6652, 0.0021], ["Ga", 0.3345, 0.1674, 1.0], ["Ga", 0.5027, 0.4987, 0.0003], ["Ga", 0.6624, 0.8265, 0.9999], ["Ga", 0.4991, 0.0001, 0.0017], ["Ga", 0.6705, 0.3357, 0.0015], ["Ga", 0.8358, 0.669, 0.0017], ["Ga", 0.8237, 0.1575, 0.9992], ["N", 0.167, 0.6631, 0.0128], ["N", 0.3336, 0.0022, 0.0146], ["N", 0.1642, 0.1704, 0.0112], ["N", 0.3372, 0.5003, 0.0146], ["N", 0.5004, 0.8339, 0.0144], ["N", 0.5011, 0.3312, 0.0137], ["N", 0.6674, 0.6644, 0.0142], ["N", 0.8335, 0.994, 0.0119], ["N", 0.6643, 0.1647, 0.0146], ["N", 0.8347, 0.5042, 0.015], ["N", 0.0057, 0.837, 0.0141], ["N", 0.9933, 0.3284, 0.0121], ["Ga", 0.1662, 0.6657, 0.0542], ["Ga", 0.3336, 0.0007, 0.0548], ["Ga", 0.1662, 0.1675, 0.0535], ["Ga", 0.3341, 0.4997, 0.0548], ["Ga", 0.5003, 0.8337, 0.0549], ["Ga", 0.5003, 0.333, 0.0544], ["Ga", 0.6664, 0.6659, 0.0546], ["Ga", 0.8334, 0.9992, 0.0538], ["Ga", 0.6663, 0.1665, 0.0548], ["Ga", 0.8336, 0.5007, 0.055], ["Ga", 0.0008, 0.834, 0.0548], ["Ga", 0.9987, 0.3324, 0.0535], ["N", 0.0, 0.5, 0.0679], ["N", 0.1667, 0.8333, 0.0679], ["N", 0.0, 0.0, 0.0679], ["N", 0.1667, 0.3333, 0.0679], ["N", 0.3333, 0.6667, 0.0679], ["N", 0.3333, 0.1667, 0.0679], ["N", 0.5, 0.5, 0.0679], ["N", 0.6667, 0.8333, 0.0679], ["N", 0.5, 0.0, 0.0679], ["N", 0.6667, 0.3333, 0.0679], ["N", 0.8333, 0.6667, 0.0679], ["N", 0.8333, 0.1667, 0.0679], ["Ga", 0.0, 0.5, 0.1089], ["Ga", 0.1667, 0.8333, 0.1089], ["Ga", 0.0, 0.0, 0.1089], ["Ga", 0.1667, 0.3333, 0.1089], ["Ga", 0.3333, 0.6667, 0.1089], ["Ga", 0.3333, 0.1667, 0.1089], ["Ga", 0.5, 0.5, 0.1089], ["Ga", 0.6667, 0.8333, 0.1089], ["Ga", 0.5, 0.0, 0.1089], ["Ga", 0.6667, 0.3333, 0.1089], ["Ga", 0.8333, 0.6667, 0.1089], ["Ga", 0.8333, 0.1667, 0.1089], ["N", 0.1667, 0.6667, 0.1223], ["N", 0.3333, 1.0, 0.1223], ["N", 0.1667, 0.1667, 0.1223], ["N", 0.3333, 0.5, 0.1223], ["N", 0.5, 0.8333, 0.1223], ["N", 0.5, 0.3333, 0.1223], ["N", 0.6667, 0.6667, 0.1223], ["N", 0.8333, 1.0, 0.1223], ["N", 0.6667, 0.1667, 0.1223], ["N", 0.8333, 0.5, 0.1223], ["N", 0.0, 0.8333, 0.1223], ["N", 1.0, 0.3333, 0.1223], ["Ga", 0.1667, 0.6667, 0.1634], ["Ga", 0.3333, 1.0, 0.1634], ["Ga", 0.1667, 0.1667, 0.1634], ["Ga", 0.3333, 0.5, 0.1634], ["Ga", 0.5, 0.8333, 0.1634], ["Ga", 0.5, 0.3333, 0.1634], ["Ga", 0.6667, 0.6667, 0.1634], ["Ga", 0.8333, 1.0, 0.1634], ["Ga", 0.6667, 0.1667, 0.1634], ["Ga", 0.8333, 0.5, 0.1634], ["Ga", 0.0, 0.8333, 0.1634], ["Ga", 1.0, 0.3333, 0.1634], ["N", 0.0, 0.5, 0.1768], ["N", 0.1667, 0.8333, 0.1768], ["N", 0.0, 0.0, 0.1768], ["N", 0.1667, 0.3333, 0.1768], ["N", 0.3333, 0.6667, 0.1768], ["N", 0.3333, 0.1667, 0.1768], ["N", 0.5, 0.5, 0.1768], ["N", 0.6667, 0.8333, 0.1768], ["N", 0.5, 0.0, 0.1768], ["N", 0.6667, 0.3333, 0.1768], ["N", 0.8333, 0.6667, 0.1768], ["N", 0.8333, 0.1667, 0.1768], ["Ga", 0.0, 0.5, 0.2178], ["Ga", 0.1667, 0.8333, 0.2178], ["Ga", 0.0, 0.0, 0.2178], ["Ga", 0.1667, 0.3333, 0.2178], ["Ga", 0.3333, 0.6667, 0.2178], ["Ga", 0.3333, 0.1667, 0.2178], ["Ga", 0.5, 0.5, 0.2178], ["Ga", 0.6667, 0.8333, 0.2178], ["Ga", 0.5, 0.0, 0.2178], ["Ga", 0.6667, 0.3333, 0.2178], ["Ga", 0.8333, 0.6667, 0.2178], ["Ga", 0.8333, 0.1667, 0.2178], ["N", 0.1667, 0.6667, 0.2313], ["N", 0.3333, 1.0, 0.2313], ["N", 0.1667, 0.1667, 0.2313], ["N", 0.3333, 0.5, 0.2313], ["N", 0.5, 0.8333, 0.2313], ["N", 0.5, 0.3333, 0.2313], ["N", 0.6667, 0.6667, 0.2313], ["N", 0.8333, 1.0, 0.2313], ["N", 0.6667, 0.1667, 0.2313], ["N", 0.8333, 0.5, 0.2313], ["N", 0.0, 0.8333, 0.2313], ["N", 1.0, 0.3333, 0.2313], ["H", 0.3333, 1.0, 0.2526], ["H", 0.1667, 0.1667, 0.2526], ["H", 0.3333, 0.5, 0.2526], ["H", 0.5, 0.8333, 0.2526], ["H", 0.6667, 0.6667, 0.2526], ["H", 0.6667, 0.1667, 0.2526], ["H", 0.8333, 0.5, 0.2526], ["H", 0.0, 0.8333, 0.2526], ["H", 1.0, 0.3333, 0.2526], ["O", 0.4676, 0.6265, 0.8796], ["O", 0.5107, 0.5883, 0.7486], ["B", 0.8212, 0.2179, 0.8141], ["B", 0.4484, 0.4146, 0.6865], ["B", 0.6991, 0.0608, 0.6874], ["O", 0.3383, 0.613, 0.6978], ["O", 0.6329, 0.2077, 0.7697], ["B", 0.6419, 0.9575, 0.6356], ["O", 0.6971, 0.8017, 0.8657], ["B", 0.5115, 0.7123, 0.7531], ["B", 0.1953, 0.6292, 0.9041], ["O", 0.7164, 0.2523, 0.8168], ["Be", 0.0394, 0.0503, 0.6804], ["O", 0.4683, 0.4797, 0.6249], ["B", 0.7055, 0.5437, 0.9044], ["O", 0.9601, 0.4904, 0.9618], ["O", 0.1667, 0.1427, 0.9259], ["O", 0.9268, 0.4608, 0.7728], ["O", 0.4057, 0.0167, 0.7623], ["B", 0.2408, 0.5255, 0.9486], ["O", 0.5547, 0.1982, 0.6661], ["B", 0.3971, 0.6923, 0.8693], ["B", 0.7407, 0.0744, 0.8561], ["B", 0.4696, 0.7129, 0.7041], ["O", 0.3483, 0.9252, 0.9234], ["O", 0.8391, 0.2816, 0.9348], ["B", 0.9089, 0.3319, 0.7684], ["O", 0.6652, 0.5913, 0.8826], ["B", 0.8858, 0.1292, 0.6491], ["O", 0.0993, 0.6905, 0.8407], ["O", 0.1345, 0.0196, 0.6607], ["O", 0.8797, 0.7815, 0.8425], ["O", 0.4422, 0.7663, 0.8451], ["B", 0.8662, 0.7133, 0.739], ["O", 0.8551, 0.566, 0.8292], ["O", 0.1614, 0.9043, 0.6245], ["O", 0.8016, 0.1216, 0.7057], ["Be", 0.3872, 0.9986, 0.7944], ["O", 0.6655, 0.8587, 0.6259], ["O", 0.6037, 0.7662, 0.9643], ["O", 0.344, 0.3638, 0.6665], ["B", 0.9478, 0.5898, 0.767], ["O", 0.6095, 0.0896, 0.9248], ["B", 0.2223, 0.5607, 0.681], ["Be", 0.2127, 0.8323, 0.833], ["O", 0.4192, 0.3391, 0.71], ["O", 0.5597, 0.0051, 0.6262], ["B", 0.7998, 0.6507, 0.8309], ["O", 0.4674, 0.4888, 0.7944], ["O", 0.6405, 0.4906, 0.928], ["B", 0.9722, 0.5844, 0.8441], ["O", 0.8358, 0.1438, 0.8351], ["O", 0.1401, 0.4242, 0.6764], ["B", 0.9148, 0.9583, 0.7313], ["O", 0.4783, 0.4632, 0.9633], ["O", 0.205, 0.5406, 0.9225], ["B", 0.2969, 0.1965, 0.9386], ["B", 0.4375, 0.2286, 0.829], ["B", 0.3879, 0.0619, 0.8619], ["O", 0.9474, 0.6524, 0.6681], ["O", 0.442, 0.956, 0.9642], ["O", 0.7405, 0.0831, 0.9647], ["O", 0.9927, 0.9886, 0.7083], ["O", 0.9322, 0.9742, 0.8711], ["B", 0.8873, 0.0382, 0.89], ["Be", 0.1301, 0.3098, 0.6588], ["O", 0.0915, 0.6628, 0.9074], ["O", 0.4955, 0.3694, 0.7573], ["B", 0.941, 0.8083, 0.9478], ["O", 0.3494, 0.9748, 0.6708], ["O", 0.5637, 0.0171, 0.6907], ["B", 0.9773, 0.6708, 0.9108], ["O", 0.8427, 0.6152, 0.7596], ["B", 0.3503, 0.4015, 0.6386], ["B", 0.5491, 0.4867, 0.8156], ["B", 0.0763, 0.9544, 0.6357], ["O", 0.528, 0.7729, 0.779], ["B", 0.4781, 0.3073, 0.7315], ["B", 0.8657, 0.1525, 0.7316], ["B", 0.6161, 0.2156, 0.7974], ["O", 0.0772, 0.7053, 0.77], ["O", 0.4653, 0.1142, 0.8839], ["O", 0.8881, 0.0557, 0.7442], ["B", 0.6458, 0.6719, 0.6812], ["O", 0.6015, 0.0089, 0.8528], ["O", 0.4065, 0.3066, 0.9252], ["B", 0.4958, 0.7565, 0.9503], ["O", 0.7862, 0.7368, 0.6764], ["B", 0.4356, 0.8067, 0.7897], ["B", 0.4774, 0.9062, 0.8399], ["B", 0.7322, 0.1501, 0.9418], ["B", 0.5317, 0.2289, 0.6396], ["O", 0.7078, 0.3364, 0.9645], ["B", 0.6056, 0.6726, 0.8757], ["O", 0.2984, 0.7303, 0.7809], ["O", 0.9926, 0.9531, 0.9554], ["O", 0.9397, 0.477, 0.8635], ["O", 0.1905, 0.6529, 0.6677], ["O", 0.1826, 0.8424, 0.9628], ["B", 0.5069, 0.4197, 0.9395], ["O", 0.8941, 0.679, 0.7133], ["O", 0.2801, 0.6793, 0.8816], ["Be", 0.2779, 0.0192, 0.65], ["O", 0.2681, 0.6307, 0.6234], ["O", 0.999, 0.1562, 0.665], ["O", 0.8454, 0.5547, 0.9005], ["O", 0.1805, 0.4054, 0.9627], ["O", 0.3138, 0.1411, 0.9624], ["B", 0.1988, 0.7696, 0.7839], ["O", 0.4779, 0.9217, 0.8077], ["O", 0.356, 0.932, 0.8494], ["O", 0.7226, 0.3142, 0.887], ["B", 0.8365, 0.8519, 0.8592], ["O", 0.8481, 0.6458, 0.6241], ["O", 0.2291, 0.8815, 0.8018], ["B", 0.8741, 0.6907, 0.6857], ["O", 0.7958, 0.08, 0.8826], ["O", 0.7431, 0.0399, 0.6596], ["O", 0.5064, 0.3692, 0.8314], ["O", 0.859, 0.7042, 0.9644], ["O", 0.9264, 0.0462, 0.9175], ["O", 0.4991, 0.7764, 0.73], ["O", 0.8957, 0.1903, 0.6246], ["O", 0.4772, 0.1664, 0.8076], ["O", 0.0326, 0.5892, 0.6277], ["B", 0.4822, 0.0609, 0.6761], ["O", 0.5822, 0.7489, 0.6865], ["B", 0.834, 0.4318, 0.8821], ["B", 0.3078, 0.9088, 0.9507], ["O", 0.9036, 0.2529, 0.7912], ["B", 0.8381, 0.3768, 0.9538], ["O", 0.2121, 0.3394, 0.6284], ["O", 0.5069, 0.8371, 0.9281], ["O", 0.9702, 0.959, 0.6235], ["O", 0.6681, 0.6086, 0.8216], ["Be", 0.6029, 0.1768, 0.8977], ["B", 0.0337, 0.0508, 0.932], ["B", 0.5106, 0.1353, 0.753], ["O", 0.9704, 0.7834, 0.9208], ["O", 0.904, 0.282, 0.742], ["O", 0.3908, 0.1581, 0.629], ["O", 0.5751, 0.5296, 0.6825], ["B", 0.1687, 0.6276, 0.64], ["O", 0.6424, 0.3229, 0.6248], ["O", 0.8591, 0.8301, 0.7451], ["B", 0.4915, 0.4843, 0.7665], ["B", 0.4857, 0.9525, 0.9321], ["B", 0.9357, 0.6293, 0.6402], ["O", 0.5062, 0.2017, 0.7288], ["O", 0.3539, 0.6535, 0.9615], ["O", 0.3388, 0.1393, 0.8469]]}, "definitions": "The barrier for holes is the channel's valence edge less the insulator's, and that for electrons is the insulator's conduction edge less the channel's. By our own rule, the glass's valence edge passes over one filled level for every 20 anions, which in oxides usually puts it 0.2 to 0.7 eV under the highest, and with nitrogen can put it further. Its conduction edge passes over up to as many empty levels that are spread over fewer than ten atoms.", "run_times": ["r²SCAN and HSE06 on the channel's crystal (4 atoms): 11 s on 16 vCPUs (Intel Xeon).", "melt, quench and vibrations of the glass with PET-MAD, 6 runs (130 atoms): 5,224 to 5,422 s each on 4 vCPUs (AMD EPYC).", "r²SCAN relaxation of the glass in the DFT code, 6 runs (130 atoms): 311 to 1,021 s each on 16 vCPUs (AMD EPYC, Intel Xeon).", "levels of the glass in the DFT code, once with HSE06 and twice with dielectric-dependent PBE0, 6 runs (130 atoms): 217 to 581 s each on 16 vCPUs (AMD EPYC, Intel Xeon).", "melt and quench of the insulator on the channel with PET-MAD, 10 runs (319 atoms): 1,572 to 3,678 s each on 16 vCPUs (AMD EPYC).", "r²SCAN relaxation of the stack in the DFT code, 10 runs (409 atoms): 523 to 881 s each on 16 vCPUs (AMD EPYC, Intel Xeon)."]}